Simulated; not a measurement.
{"formula": "CdGeAsP", "space_group": "I2_12_12_1", "property": "Pockels effect", "method": {"name": "r²SCAN perturbation theory for χ⁽²⁾, the Raman tensors, the Born charges and the vibrations at Γ, in a clamped cell at 0 K and at low optical frequency", "program": "The DFT code, with our own scripts for combining those by Veithen, Gonze and Ghosez's formula", "known_error": "The error of these figures isn't known, since our tests against measurement counted no such run."}, "caution": "Some of these results are doubtful; see the notes after them.", "structure": {"cell": {"a": 5.821, "b": 5.907, "c": 11.077}, "sites": [["Cd", "4c", 0, 0.25, 0.1162], ["Ge", "4c", 0, 0.25, 0.622], ["As", "4a", 0.2748, 0, 0.25], ["P", "4b", 0.25, 0.5369, 0]], "relaxed_in": "r²SCAN", "starting_structure": "a calculated one from the Materials Project"}, "values": {"largest_r_pm_per_V": null, "largest_n3r_pm_per_V": null, "largest_n3r_over_the_permittivity_along_the_field_pm_per_V": null}, "ground_state": {"method": "r²SCAN", "program": "dft", "energy_above_hull_meV_per_atom": 6, "magnetic_order": "none"}, "notes_on_the_results": {"notes": ["This run failed a check, so its figures are only in these notes, as calculated, and aren't given as values. In r²SCAN the least direct gap is only 0.67 eV, which is too small for us to rely on a response of third order.", "The electrons' response keeps r²SCAN's own gap, which is about 0.7 eV on its k-mesh, though a mesh can miss the band edges. The cell is clamped, as above its acoustic resonances, so the part that a piezoelectric strain adds is left out.", "r in pm/V, with its electrons' and its ions' parts in brackets, and x, y and z along a, b and c: r₆₃ = +4.94 (+5.54, −0.59), r₄₁ = +4.63 (+5.34, −0.70), r₅₂ = +4.48 (+5.32, −0.84), and symmetry gives the rest.", "The largest coefficient for any polarisation of the light and direction of the field is 5.42 pm/V, for light polarised at θ = 57° from z and φ = 46° from x, and a field at θ = 50° from z and φ = 43° from x. The clamped permittivity along that field is 14.8.", "Of that coefficient, taken as positive, the electrons give +6.23 pm/V and the ions −0.81. The ions' largest parts come from the vibrations at 237 cm⁻¹ (−0.13 pm/V, with its kinetic energy 69% on As and 22% on Ge) and 355 cm⁻¹ (−0.12 pm/V, with 76% on P and 24% on Ge).", "The electrons' refractive index n at low frequency is 3.499 for light polarised along a, 3.494 along b and 3.565 along c. A field E changes the refractive index n by −n³rE/2.", "The product n³r reaches 236 pm/V, for about the same light and field as r.", "The ratio of n³r to the clamped permittivity along the field reaches 15.9 pm/V, for about the same light and field as r.", "The remaining notes are on the crystal's structure and ground state.", "At its size, the gap in r²SCAN is typically 20 to 40% too narrow, by our tests, and can be under half the real one."]}, "run_times": {"this_property": ["r²SCAN DFPT Raman tensors and χ⁽²⁾ with their ground state (8 atoms, 4×4×4 k-mesh, 7×7×7 k-mesh for the density and further k-points of its own for the field's response): 22 min on 16 vCPUs (AMD EPYC).", "r²SCAN DFPT Γ-point phonons, permittivity and Born charges with their ground state (8 atoms, 200 k-points, further k-points of its own for the field's response): 2.5 min on 16 vCPUs (AMD EPYC).", "Together these used 6.4 vCPU-hours."]}}